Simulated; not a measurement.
{"material": "I4₁/amd Mo₂N(001) on Fm-3m Ir(100)", "family": "joints between two conductors", "design": {"substrate": "Ir", "film": "Mo2N", "fit": 1}, "method": "One abrupt interface between two stoichiometric slabs in vacuum, at 0 K, with the film strained to the substrate. Indices are on the axes of each space group's standard setting. Each crystal was relaxed beforehand in r²SCAN+rVV10 in VASP. The learned potential PET-MAD ranked its faces and endings, and with D3 chose the arrangement, and but for magnetic metals and some other magnets set the film's thinning and inner displacements and each slab's far face, which DFT holds as they are. r²SCAN+rVV10 in our DFT code (PAW, 480 eV, dipole correction) relaxed up to 6 Å on each side of the interface, and the same atoms of each slab alone, for up to three pairs of endings. The values are those of the pair with the highest work of separation less the cost of its two cuts, which is the potential's less what the bare slabs gain in DFT.", "check_against_measurements": {"summary": "The works were compared with published values for 30 pairs. The 6 pairs of solid elements, whose values rest on estimated surface energies, were 0.27 J/m² off (root mean square), but the 24 of a metal on a carbide, nitride or boride, mostly measured as liquid drops and then raised by 28% (the median by which the solid metals' calculated surface energies exceed their liquids' measured surface tensions), were 1.3 J/m² too high on average, and their differences hardly beat predicting none (1.15 against 1.26 J/m²). The work functions of 41 faces, nearly all of elements, were 0.31 eV off, and 0.11 eV too low on average. Works between other compounds, and the distance, are unchecked. About a fifth of the library was added after this comparison: most of its magnets, ordered alloys and semimetals, every crystal of over 24 atoms, and those with Pr, Nd or a noble gas.", "properties": {"work of separation": {"bar": "missed, with an error in a change of 1.18 J/m², against a bar of 0.45 and 1.44 for predicting no change", "least_change_taken_as_resolved": "1.45 J/m²"}, "contact potential": {"bar": "missed, with an error in a change of 0.41 eV, against a bar of 0.30 and 0.82 for predicting no change", "least_change_taken_as_resolved": "0.45 eV"}}}, "warnings": ["Nothing tests how far the two crystals would react in time, or whether this interface could be grown. Other faces, endings or oxygen contents can give very different values."], "substrate": {"formula": "Ir", "space_group": "Fm-3m", "lattice_lengths_A": [3.833, 3.833, 3.833], "face": "(100)", "cells_in_the_ending": 1, "outer_planes_before_relaxing": "Ir, Ir at 1.9 Å", "bare_work_function_eV": 5.74}, "film": {"formula": "Mo2N", "space_group": "I4_1/amd", "lattice_lengths_A": [4.255, 4.255, 7.913], "face": "(001)", "cells_in_the_ending": 1, "outer_planes_before_relaxing": "Mo₂N, Mo₂N at 2.1 Å", "on_the_relaxed_bare_face": "each element's outermost atom lies at a depth of 0.0 Å for N and 0.3 Å for Mo", "note": "The lattice lengths are the unstrained crystal's, and the bare levels the strained film's.", "bare_work_function_eV": 3.69}, "fit": "2 cells of Mo₂N(001) on 5 of Ir(100), with [1-10] along [01-3], in 36.7 Å² and 71 atoms; the film is strained by +0.7% and +0.7% in the plane and +0.8% along its normal", "values": {"work_of_separation_J_per_m2": 4.78, "shortest_distance_across_A": 2.14, "contact_potential_eV": -2.05}, "standard_errors": {}, "definitions": {"work_of_separation_J_per_m2": "The energy to part the interface into two relaxed slabs, with the film still strained.", "shortest_distance_across_A": "The shortest distance between an atom of the substrate and one of the film.", "contact_potential_eV": "The film's work function less the substrate's, on the bare faces that join."}, "search": ["the learned potential PET-MAD, with D3's dispersion, relaxed 32 placings, and has a work of separation of 4.65 J/m² for this one", "Mo₂N ends, before relaxing and in one cell of its face, in Mo₂N, Mo₂N at 2.1 Å"], "other_endings": [], "bonding": "shortest distance across 2.14 Å (N–Ir, the film's atom first); contacts within 1.17 times their covalent radii and 0.7 Å of both atoms' shortest: N–Ir 2.7 per nm² at 2.14 Å, Mo–Ir 24.5 per nm² at 2.37–3.00 Å", "structure": {"cell_A": [[2.71, 5.42, 0.0], [-5.42, 2.71, 0.0], [0.0, 0.0, 38.4]], "symbols": "Ir Ir Ir Ir Ir Ir Ir Ir Ir Ir Ir Ir Ir Ir Ir Ir Ir Ir Ir Ir Ir Ir Ir Ir Ir Ir Ir Ir Ir Ir Ir Ir Ir Ir Ir Mo N Mo Mo N Mo Mo N Mo Mo N Mo Mo N Mo Mo N Mo Mo N Mo Mo N Mo Mo N Mo Mo N Mo Mo N Mo Mo N Mo", "substrate_atoms": 35, "positions_from_the_learned_potential_A": [[-2.7, 2.7, 7.31], [-1.35, 4.06, 9.13], [-2.71, 2.71, 11.06], [-1.36, 4.07, 12.99], [-2.71, 2.71, 14.92], [-1.33, 4.04, 16.83], [-2.71, 2.7, 18.66], [-2.7, 5.41, 7.31], [-1.35, 6.77, 9.13], [-2.71, 5.42, 11.06], [-1.36, 6.78, 12.99], [-2.71, 5.42, 14.94], [-1.36, 6.79, 16.83], [-2.73, 5.39, 18.57], [-2.7, 8.12, 7.31], [-4.06, 4.06, 9.13], [-2.71, 8.13, 11.06], [-4.07, 4.07, 12.99], [-2.71, 8.12, 14.88], [-4.13, 4.03, 16.83], [-5.38, 2.75, 18.9], [0.01, 2.7, 7.31], [1.36, 4.06, 9.13], [0.0, 2.71, 11.06], [1.36, 4.07, 12.99], [-0.0, 2.71, 14.9], [1.34, 4.11, 16.82], [0.04, 2.76, 18.75], [0.01, 5.41, 7.31], [-1.35, 1.35, 9.13], [0.0, 5.42, 11.06], [-1.36, 1.36, 12.99], [-0.0, 5.42, 14.91], [-1.33, 1.33, 16.84], [-0.01, 5.45, 18.79], [-1.75, 3.59, 30.81], [-2.35, 5.64, 31.09], [1.07, 2.14, 30.76], [-3.71, 2.88, 29.09], [-1.67, 3.53, 28.82], [-0.98, 1.52, 28.94], [1.03, 2.19, 26.89], [-3.7, 2.86, 26.99], [-1.68, 3.56, 26.75], [-2.35, 5.57, 25.1], [1.02, 2.23, 24.84], [0.33, 4.27, 24.93], [-1.68, 3.59, 23.19], [-2.4, 5.58, 23.05], [0.99, 2.26, 22.74], [-3.69, 2.98, 21.07], [-1.78, 3.66, 21.17], [-1.21, 1.6, 20.74], [2.32, 4.94, 30.81], [-1.0, 1.58, 31.09], [-0.29, 6.2, 30.76], [0.35, 4.23, 29.09], [2.4, 4.88, 28.82], [-2.33, 5.59, 28.94], [-0.33, 6.25, 26.89], [0.36, 4.21, 26.99], [2.38, 4.92, 26.75], [-1.0, 1.52, 25.03], [-0.33, 6.29, 24.84], [-3.74, 2.92, 24.92], [2.4, 4.92, 22.95], [-1.05, 1.53, 22.9], [-0.4, 6.39, 22.76], [0.24, 4.23, 21.11], [2.22, 5.0, 20.87], [-2.34, 5.79, 20.96]], "relaxed_positions_A": [[-2.7, 2.7, 7.31], [-1.35, 4.06, 9.13], [-2.71, 2.71, 11.06], [-1.36, 4.07, 12.99], [-2.71, 2.71, 14.91], [-1.33, 4.05, 16.83], [-2.71, 2.69, 18.66], [-2.7, 5.41, 7.31], [-1.35, 6.77, 9.13], [-2.71, 5.42, 11.06], [-1.36, 6.78, 12.99], [-2.71, 5.42, 14.92], [-1.36, 6.78, 16.81], [-2.72, 5.4, 18.59], [-2.7, 8.12, 7.31], [-4.06, 4.06, 9.13], [-2.71, 8.13, 11.06], [-4.07, 4.07, 12.99], [-2.71, 8.13, 14.89], [-4.11, 4.02, 16.82], [-5.39, 2.77, 18.9], [0.01, 2.7, 7.31], [1.36, 4.06, 9.13], [0.0, 2.71, 11.06], [1.36, 4.07, 12.99], [0.0, 2.71, 14.9], [1.35, 4.11, 16.82], [0.02, 2.75, 18.7], [0.01, 5.41, 7.31], [-1.35, 1.35, 9.13], [0.0, 5.42, 11.06], [-1.36, 1.36, 12.99], [-0.0, 5.42, 14.9], [-1.34, 1.34, 16.83], [0.0, 5.44, 18.77], [-1.74, 3.66, 30.84], [-2.34, 5.71, 31.12], [1.08, 2.2, 30.79], [-3.7, 2.94, 29.12], [-1.66, 3.59, 28.85], [-0.97, 1.59, 28.97], [1.03, 2.25, 26.92], [-3.69, 2.92, 27.02], [-1.67, 3.63, 26.78], [-2.36, 5.67, 25.1], [1.05, 2.27, 24.84], [0.39, 4.3, 24.92], [-1.65, 3.63, 23.2], [-2.35, 5.65, 23.05], [1.05, 2.25, 22.73], [-3.66, 2.95, 21.05], [-1.67, 3.64, 21.21], [-1.14, 1.59, 20.78], [2.33, 5.01, 30.84], [-0.99, 1.64, 31.12], [-0.28, 6.27, 30.79], [0.36, 4.3, 29.12], [2.41, 4.95, 28.85], [-2.32, 5.65, 28.97], [-0.32, 6.32, 26.92], [0.37, 4.28, 27.02], [2.39, 4.98, 26.78], [-0.99, 1.58, 25.05], [-0.31, 6.33, 24.85], [-3.7, 2.95, 24.92], [2.4, 4.98, 23.08], [-0.99, 1.58, 22.92], [-0.34, 6.36, 22.76], [0.33, 4.24, 21.05], [2.38, 4.99, 20.95], [-2.3, 5.66, 20.91]], "largest_force_eV_per_A": 0.071}, "run_times": ["structure search with the learned potential PET-MAD and D3 (71 atoms): 117 s on 16 vCPUs (AMD EPYC).", "r²SCAN+rVV10 relaxation of a slab in our DFT code, 3 runs (35 to 71 atoms): 20 to 554 s each on 16 vCPUs (AMD EPYC, Intel Xeon).", "r²SCAN+rVV10 single point of a slab in our DFT code, 3 runs (35 to 71 atoms): 42 to 160 s each on 16 vCPUs (AMD EPYC, Intel Xeon)."]}